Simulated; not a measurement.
{"formula": "Na2Ti2Sb2O", "space_group": "I4/mmm", "property": "the elastic constants, and the bulk, shear and Young's moduli, in a hybrid", "method": {"name": "small strains in a hybrid, starting from the crystal as relaxed in r²SCANh", "program": "dft", "run_in": "r²SCANh", "as_run": ["There are no elastic constants in r²SCANh. A strained cell's energy doesn't fit a stress that is linear in the strain, as happens near an instability. That was in r²SCAN at r²SCANh's lattice, where the cells are first relaxed, so none was run in r²SCANh."], "in_general": "The crystal is strained slightly along each independent direction, in the hybrid that relaxed it and its own magnetic order. Each cell's atoms are relaxed on a coarse k-mesh, and r²SCAN's change of stress on a fine one corrects for that, except in a magnetic or correlated insulator, or where a strain nearly closes r²SCAN's gap. The moduli are Hill's means at 0 K. The DFT code relaxes the crystal and each strained cell's atoms, and gives the stresses. Our own scripts combine them and fit the constants."}, "values": {"bulk_modulus_in_GPa": null, "shear_modulus_in_GPa": null, "Young's_modulus_in_GPa": null}, "structure": {"cell": {"a": 4.164, "c": 16.519}, "sites": [["Na", "4e", 0, 0, 0.1812], ["Ti", "4c", 0, 0.5, 0], ["Sb", "4e", 0, 0, 0.3789], ["O", "2a", 0, 0, 0]], "relaxed_in": "r²SCANh", "starting_structure": "a measured one from the Crystallography Open Database"}, "notes_on_the_results": {"notes": ["There are no elastic constants in r²SCANh. A strained cell's energy doesn't fit a stress that is linear in the strain, as happens near an instability. That was in r²SCAN at r²SCANh's lattice, where the cells are first relaxed, so none was run in r²SCANh."]}, "run_times": {"this_calculation": ["r²SCAN relaxation in a fixed cell for the elastic constants, 11 runs (28 atoms, 6×6×6 k-mesh, spin-polarised): from 3.1 min (3 steps) to 31 min (6 steps) on 16 vCPUs, summing to 2.1 h."]}}